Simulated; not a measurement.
{"material": "amorphous Hf₄₆Al₃₀Si₂₄ oxide", "nominal_atomic_percent": {"Al": 10.53, "Hf": 16.14, "O": 64.91, "Si": 8.42}, "how_its_cells_were_made": "The learned potential PET-MAD-S 1.6 cooled 6 melts of about 99 atoms (starting temperature 3900 to 4500 K) at 86 to 99 K/ps, with its pressure corrected to DFT's, to 45% of their starting temperature, and then to 300 K in a few ps. VASP, in r²SCAN+rVV10 without spin, then relaxed each glass's atoms and volume at 0 K. Springs kept the hot anions from pairing. So fast a quench leaves more disorder than a real glass has, and the composition may really crystallise or unmix.", "cell": "Number 5 of 6. One cell's values scatter about the glass's.", "atoms_in_the_cell": {"Al": 10, "Hf": 16, "O": 63, "Si": 8}, "structure": {"method": "A learned potential's quench, last relaxed in r²SCAN+rVV10 by our DFT code.", "cubic_cell_side_angstrom": 10.614, "positions_angstrom": {"Al": [[6.14, 6.81, 4.23], [4.96, 0.51, 7.34], [9.72, 3.28, 5.51], [2.89, 4.62, 9.38], [1.34, 2.21, 0.06], [3.33, 7.68, 9.61], [6.34, 2.32, 1.79], [2.59, 9.66, 0.66], [2.11, 2.16, 5.0], [7.67, 4.04, 3.92]], "Hf": [[0.41, 5.52, 0.84], [3.6, 5.94, 6.15], [1.97, 0.28, 8.26], [7.26, 9.7, 8.64], [9.42, 2.78, 1.75], [10.42, 10.28, 5.76], [7.7, 5.63, 1.27], [9.31, 7.13, 3.82], [0.72, 5.44, 7.58], [6.17, 3.72, 6.44], [5.47, 8.66, 1.22], [3.71, 6.13, 2.18], [4.27, 1.36, 10.21], [5.84, 6.35, 9.25], [9.39, 2.12, 8.27], [1.15, 5.28, 4.0]], "O": [[2.98, 7.3, 7.85], [3.58, 1.42, 8.35], [2.32, 0.73, 10.55], [3.08, 5.95, 4.04], [7.27, 7.99, 4.93], [2.67, 4.6, 7.63], [1.35, 5.57, 9.62], [5.08, 8.2, 9.45], [1.58, 1.07, 6.34], [6.91, 4.77, 10.1], [8.64, 9.47, 6.81], [2.26, 9.12, 9.57], [10.15, 3.89, 7.32], [0.84, 3.41, 4.86], [3.36, 7.89, 0.91], [6.0, 2.44, 0.03], [0.29, 3.58, 0.42], [4.35, 10.27, 0.73], [9.07, 9.88, 2.05], [9.2, 6.03, 10.35], [1.57, 9.77, 2.05], [7.33, 3.01, 8.19], [8.0, 3.98, 5.72], [8.44, 7.51, 1.82], [3.93, 5.89, 10.0], [7.73, 1.33, 2.17], [9.53, 1.58, 6.36], [1.52, 6.05, 5.88], [6.11, 6.73, 0.72], [10.16, 6.98, 8.03], [8.59, 0.43, 8.89], [5.44, 5.63, 5.32], [10.08, 8.56, 4.81], [3.61, 7.89, 5.58], [6.09, 3.28, 4.3], [9.13, 2.98, 3.76], [0.01, 0.4, 3.97], [0.58, 1.67, 9.05], [9.88, 5.54, 4.79], [0.45, 1.52, 1.64], [5.39, 1.97, 6.53], [9.62, 8.53, 10.21], [4.8, 2.0, 2.47], [4.74, 4.51, 2.48], [3.52, 3.29, 4.71], [7.45, 5.82, 3.45], [7.33, 3.74, 2.02], [7.94, 10.51, 4.53], [0.34, 6.75, 2.69], [2.95, 3.12, 10.31], [8.59, 2.74, 10.38], [7.63, 7.49, 8.75], [6.23, 9.86, 6.68], [5.32, 5.16, 7.73], [5.11, 7.45, 2.95], [3.64, 9.91, 7.25], [1.31, 9.22, 6.88], [5.72, 0.35, 8.98], [2.33, 1.27, 3.52], [1.99, 5.01, 1.97], [7.25, 9.26, 0.16], [6.45, 9.7, 2.61], [9.5, 4.81, 1.97]], "Si": [[2.84, 8.59, 6.79], [1.12, 0.5, 2.8], [7.46, 9.43, 5.69], [7.17, 3.21, 9.77], [4.63, 3.25, 3.53], [8.65, 8.84, 0.89], [7.79, 10.49, 2.9], [9.18, 7.23, 9.25]]}}, "density": {"method": "The volume that VASP's r²SCAN+rVV10 gave after the learned potential's quench.", "known_error": "It was 4% from the measured density (root mean square) in 45 oxide glasses and dense films.", "g_per_cm3": 6.05}, "thermal_conductivity": {"method": "Calculated by the harmonic theory of Allen and Feldman, in r²SCAN+rVV10 without spin, by our plane-wave PAW DFT code. That relaxed the cell's atoms again at its volume, to 0.003 eV/Å, and found its force constants by perturbation theory, at 500 eV and Γ. They were interpolated to 4×4×4 wavevectors, with the long-ranged forces of the Born charges. A mode's diffusivity sums its couplings to the others by the heat flux, and we gave that sum's delta function a Gaussian's standard deviation of 1.4 meV, which is four spacings of the lower half of the modes. The modes have Bose–Einstein statistics, and the structure is frozen at every temperature. Anharmonicity, the long free paths of sound waves, any electrons' heat and a film's interfaces are left out.", "known_error": "It usually reads low, and it failed its check on films. For about 55 bulk oxide glasses at room temperature, it gave a median 0.8 of the measured value, and 0.65 to 1.1 for eight in ten. About a quarter of those were measured as diffusivities, which we multiplied by our own heat capacities. For 19 oxide and nitride films the median was 0.8 too, but that range was 0.5 to 1.6, and it predicted the changes between one laboratory's films no better than assuming none. In–Zn and In–Ga–Zn oxides read 0.45 to 0.75, and no oxide of Hf or Zr could be checked. Other temperatures are nearly unchecked, and the cold values can be much lower still, as Si₃N₄'s was at 100 K.", "at_300_k_w_per_m_k": 0.726, "along_x_y_and_z_at_300_k_w_per_m_k": [0.684, 0.786, 0.708], "by_temperature_w_per_m_k": {"100 K": 0.331, "150 K": 0.472, "200 K": 0.582, "250 K": 0.664, "300 K": 0.726, "400 K": 0.807, "500 K": 0.855, "600 K": 0.885}}, "dielectric_response": {"method": "Perturbation theory in r²SCAN+rVV10 by our DFT code, on a shifted 2×2×2 mesh, with the ions' part from the harmonic modes at Γ. One soft mode can dominate that part in a cell.", "known_error": "These weren't themselves checked against measurements. In 356 oxide cells both constants were a median 2% above those of a method in VASP, whose static constant erred by about 25% against measured oxides. That one was 1.6 to 1.8 times too high for five of nine films with much La or Zr, and only 0.4 to 0.6 of the four highest measured constants, those of Nb₂O₅, SrTa₂O₆, LaLuO₃ and a bismuth borate.", "electronic_dielectric_constant": 3.37, "static_dielectric_constant": 10.6, "mean_born_charges_e": {"Al": 2.92, "Hf": 4.65, "O": -2.07, "Si": 3.31}}, "run_times": ["r²SCAN+rVV10 relaxation, perturbation theory with a field and Allen–Feldman sums in our DFT code (97 atoms): 549 s on 16 vCPUs (AMD EPYC)."]}